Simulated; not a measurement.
{"formula": "NaNiO2", "space_group": "C2/m", "property": "relaxed structure and ground state", "method": {"name": "r²SCAN", "program": "dft", "in_general": "The crystal is relaxed with density functional theory in a plane-wave PAW code, using r²SCAN, a meta-GGA functional, with spin. DFT starts from a learned potential's guess (PET-MAD or PET-OMat) where that lies near the starting structure, and from the starting structure too where the guess goes far. A few collinear magnetic orders are tried wherever a moment survives, and the relaxation keeps the starting symmetry unless such an order lowers it. All this is at 0 K, for perfectly ordered crystals, without zero-point energy, spin–orbit coupling, a Hubbard U or long-range dispersion forces."}, "caution": "Some of these results are doubtful; see the notes after them.", "structure": {"cell": {"a": 5.335, "b": 2.823, "c": 5.553, "beta": 110.85}, "sites": [["Na", "2a", 0, 0, 0], ["Ni", "2d", 0, 0.5, 0.5], ["O", "4i", 0.2134, 0, 0.6964]], "relaxed_in": "r²SCAN", "starting_structure": "a measured one from the Crystallography Open Database", "before_relaxation": {"space_group": "C2/m", "cell": {"a": 5.33, "b": 2.86, "c": 5.59, "beta": 110.5}, "sites": [["Na", "2a", 0, 0, 0], ["Ni", "2d", 0, 0.5, 0.5], ["O", "4i", 0.222, 0, 0.705]]}}, "values": {"volume_Å3_per_atom": 9.77, "density_g_per_cm3": 4.83, "formation_energy_eV_per_atom": -1.403, "cohesive_energy_eV_per_atom": 4.26, "band_gap_eV": 0.21, "least_direct_gap_eV": 0.64, "magnetic_order": "ferromagnetic", "net_spin_moment_μB_per_formula_unit": 1.0, "largest_atomic_spin_moment_μB": 0.83}, "measured": ["Measured at an unlisted temperature: a = 5.330 Å, b = 2.860 Å, c = 5.590 Å and β = 110.50° (Dyer et al., Journal of the American Chemical Society 76, 1499, 1954; COD 4124638). The relaxed volume is 2.1% smaller. In the measured cell, the relaxed fractional coordinates put every atom within 0.06 Å of its measured place."], "notes_on_the_results": {"notes": ["Relaxed NaNiO₂: space group C2/m, 4 atoms in the primitive cell, 9.77 Å³ per atom, 4.83 g/cm³", "Neighbours: Na has 6 O (4 at 2.31 and 2 at 2.35 Å) [NaO₆ octahedron, angles 75 to 105°]. Ni has 6 O (4 at 1.90 and 2 at 2.17 Å) [NiO₆ octahedron, uneven bonds, angles 84 to 96°]. O has 3 Ni (2 at 1.90 and 1 at 2.17 Å, the nearest two 96° apart) and 3 Na (2 at 2.31 and 1 at 2.35 Å). The shortest Na–Na distance is 2.82 Å, Ni–Ni 2.82 Å and Na–Ni 3.09 Å.", "Formation energy: −1.403 eV per atom, from bcc Na (space group Im-3m), ferromagnetic fcc Ni (space group Fm-3m) and O₂ molecules.", "Magnetism: undecided, since the lowest states are too close to rank with confidence. One has opposed spins and no net moment, and the results here are for another, which is ferromagnetic, with a net moment of 1.00 μB per formula unit (μ₀M = 0.298 T). The moments within atomic spheres, whose radii are about 0.4 of each atom's shortest bond and so grow with it, are Ni 0.83, O 0.06 μB.", "No state is clearly lower than this one, of those found from 12 collinear starts. On the structure relaxed from parallel spins, rougher runs with fewer k-points give the states these energies in meV per Ni, by the share of Ni–Ni pairs that are opposed: none at 2.82 Å, half at 3.02 Å and half at 5.42 Å, −0.2; none at 2.82 Å, none at 3.02 Å and all at 5.42 Å, 0.0; none at 2.82 Å, none at 3.02 Å and half at 5.42 Å, 0.0; parallel, 0; all at 2.82 Å, half at 3.02 Å and half at 5.42 Å, +3.6. With each relaxed and with the full k-points, the best other state lies 0.3 meV per Ni lower. That is within these runs' error, and here parallel spins are shown. The gap depends on the order: in r²SCAN and on the same k-points, the other state, with opposed spins and no net moment, has a gap that is 0.34 eV wider. In the rougher runs, an opposed order at +3.3 meV per Ni has a gap in r²SCAN that is 0.52 eV wider than parallel spins'. The list leaves out further states, from +1.3 up.", "Band gap (r²SCAN): 0.21 eV, indirect, from the zone-boundary point k = (0, 0, 0.5) to a point near k = (0, 0.29, 0.5). Both edges belong to the majority spin. The least direct gap within one spin is 0.64 eV, at a point near k = (0, 0.24, 0.5). Here k is in the reciprocal axes of the conventional cell."]}, "run_times": {"this_calculation": ["r²SCAN single point, 17 runs: from 6 s (4 atoms, 288 k-points, light settings) to 17 s (16 atoms, 96 k-points, spin-polarised, light settings) on 4 vCPUs (Intel Xeon), summing to 3.1 min.", "r²SCAN single point, 4 runs (spin-polarised): from 4 s (16 atoms, 96 k-points, light settings) to 8 s (8 atoms, 576 k-points) on 16 vCPUs (AMD EPYC), summing to 23 s.", "r²SCAN relaxation, 2 runs (spin-polarised): 12 s (4 atoms, 500 k-points, 7 steps) and 13 s (16 atoms, 288 k-points, 5 steps) on 16 vCPUs (AMD EPYC).", "r²SCAN single point with band energies (4 atoms, 1,152 k-points, bands at 814 k-points, spin-polarised): 6 s on 16 vCPUs (AMD EPYC).", "r²SCAN single point with band energies (4 atoms, 1,152 k-points, bands at 33 k-points, spin-polarised): 17 s on 4 vCPUs (Intel Xeon).", "Together these used 28 vCPU-minutes."]}}